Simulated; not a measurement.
{"formula": "Ca2Pt4Al3", "space_group": "Cmce", "property": "relaxed structure and formation energy", "method": {"name": "r²SCAN", "program": "our DFT code", "known_error": "On alloys and other crystals with few anions or none in our tests, it missed measured formation enthalpies by 0.05 eV per atom and volumes by 1.5% on average. Its competing phases and elements may have used any of our builds. Put on one zero, their energies agreed within 0.13 meV per atom in nine of ten, but about one magnetic run in fifty ended in another state."}, "notes": ["A learned potential took the relaxation's first steps, and DFT finished it. No distortion of lower symmetry was looked for, except any that an order of spins or orbitals brings, so the crystal may be unstable against one.", "The values with spin–orbit coupling rest on a further run, with no atom moved. All the others leave it out. In our tests on six compounds, our DFT code and VASP differed by 0.01 eV per atom on average in the coupling's effect on the formation energy.", "The hull is built from a list of measured and predicted phases of these elements, in the same method. Most of those were relaxed by a learned potential and then loosely by DFT, which in a few left the potential's cell as it was.", "In our tests the cohesive energies of 22 transition metals missed by 0.4 eV per atom on average, and a compound carries its elements' errors in proportion.", "The states at the Fermi level are averaged over about 0.1 eV.", "A label such as Pt1 counts that element's sites, in the structure's order.", "The formation energy is relative to fcc Ca, fcc Pt and fcc Al.", "Our list of phases has no other structure of this formula, so none was compared."], "values": {"formation_energy_eV_per_atom": -1.11, "energy_above_hull_meV_per_atom": 9, "cohesive_energy_eV_per_atom": 5.29, "band_gap_eV": 0.0, "states_at_fermi_level_per_eV_per_atom": 0.34, "unenhanced_sommerfeld_coefficient_mJ_per_K2_per_mol_of_atoms": 0.81, "density_g_per_cm3": 9.76, "volume_Å3_per_atom": 17.8, "magnetic_order": "none", "formation_energy_with_spin_orbit_eV_per_atom": -1.079, "band_gap_with_spin_orbit_eV": 0.0, "states_at_fermi_level_with_spin_orbit_per_eV_per_atom": 0.36, "dimensions_of_bonding": 3, "is_polar": false, "nearest_neighbours_Å": {"Pt–Al": 2.53, "Ca–Pt": 2.96}, "neighbours": {"Ca": "8 Pt at 2.96 to 3.37 Å, 7 Al at 3.13 to 3.48 Å and 3 Ca (1 at 3.44 and 2 at 3.69 Å)", "Pt1": "3 Al at 2.53 Å, 4 Pt (2 at 2.84 and 2 at 3.07 Å) and 4 Ca (2 at 2.96 and 2 at 3.15 Å)", "Pt2": "5 Al (2 at 2.57, 2 at 2.58 and 1 at 2.79 Å), 2 Pt at 3.07 Å and 4 Ca (1 at 3.08, 2 at 3.12 and 1 at 3.37 Å)", "Al1": "6 Pt (4 at 2.53 and 2 at 2.79 Å) and 6 Ca (4 at 3.32 and 2 at 3.41 Å) [icosahedron]", "Al2": "5 Pt (1 at 2.53, 2 at 2.57 and 2 at 2.58 Å), 2 Al at 2.84 Å and 4 Ca (2 at 3.13 and 2 at 3.48 Å)"}, "lowest_mixture_of_other_formulas": [{"formula": "CaPt2Al2", "space_group": "I4/mmm", "share_of_atoms": 0.556, "formation_energy_eV_per_atom": -1.108, "structure_is_from": "OQMD"}, {"formula": "CaPt2Al", "space_group": "R-3m", "share_of_atoms": 0.444, "formation_energy_eV_per_atom": -1.134, "structure_is_from": "our own calculations"}], "energy_above_that_mixture_meV_per_atom": 9}, "structure": {"cell": {"a": 5.68, "b": 15.241, "c": 7.402}, "sites": [["Ca", "8f", 0, 0.1038, 0.4086], ["Pt", "8e", 0.25, 0.4359, 0.25], ["Pt", "8f", 0, 0.1825, 0.0248], ["Al", "4a", 0, 0, 0], ["Al", "8e", 0.25, 0.2702, 0.25]], "relaxed_in": "r²SCAN", "before_relaxation": {"source": "a calculated one from the Open Quantum Materials Database", "space_group": "Cmce", "cell": {"a": 5.715, "b": 15.288, "c": 7.465}, "sites": [["Ca", "8f", 0, 0.1042, 0.4088], ["Pt", "8e", 0.25, 0.4365, 0.25], ["Pt", "8f", 0, 0.1826, 0.0255], ["Al", "4a", 0, 0, 0], ["Al", "8e", 0.25, 0.2702, 0.25]]}}, "notes_on_the_results": {"notes": ["The relaxed crystal is itself among the listed phases, one from OQMD.", "No lower state came from starting with parallel spins."]}, "run_times": {"relaxation_and_ground_state": ["The learned potential PET-MAD, first guess at the structure, which DFT may not use (18 atoms): 12 s on 4 vCPUs (AMD EPYC).", "Our DFT code, r²SCAN single point, 2 runs (18 atoms): 16 s (96 k-points, light settings) and 23 s (36 k-points, spin-polarised) on 4 vCPUs (AMD EPYC).", "Our DFT code, r²SCAN single point, 3 runs (18 atoms): from 10 s to 23 s (both of those: 96 k-points, spin-polarised, light settings) on 16 vCPUs, summing to 50 s.", "Our DFT code, r²SCAN relaxation (18 atoms, 120 k-points, 4 steps): 13 s on 16 vCPUs (AMD EPYC).", "Our DFT code, r²SCAN single point with band energies (18 atoms, 160 k-points, bands at 152 k-points): 24 s on 16 vCPUs (AMD EPYC).", "Our DFT code, r²SCAN single point with density of states (18 atoms, 72 k-points, 576-point k-mesh for the density of states): 17 s on 16 vCPUs (AMD EPYC).", "Our DFT code, r²SCAN+SOC single point with density of states (18 atoms, 72 k-points, 576-point k-mesh for the density of states): 55 s on 16 vCPUs (AMD EPYC).", "Together these used 46 vCPU-minutes."]}}